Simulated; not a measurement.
{"film": "amorphous In–Zn oxide (In:Zn = 1:3)", "defect": "none", "method": "Plane-wave PAW DFT in VASP 6.6.1, with the potentials In_d, Ga_d_GW, Zn, O and H, at 450 eV, in a periodic amorphous cell of about 72 metal atoms, made self-consistent at the one k-point (¼, ¼, ¼). Each run begins with a rough one in PBEsol, which in a charged cell gives a BRMIX warning, as it starts from neutral atoms. Every run is a single point at a structure that r²SCAN relaxed in our DFT code, in a cell that a learned potential had quenched. r²SCAN and LAK are meta-GGAs, and HSE06 is a screened hybrid. A shift is a core electron's binding energy, as XPS sees it, less its element's mean in the perfect cell. An initial-state shift has no hole, and is that of the depth of r²SCAN's 1s level, for the metals too. A shift with the hole comes from the cost in total energy of taking an electron from one atom's O 1s, In 3d, Ga 2p or Zn 2p shell and out of the cell, while the valence electrons relax, without spin, and the atoms and the other core electrons are held. That cost less the 1s level's depth is set against its mean over eight O, or two atoms of that metal, drawn at random from the perfect cell, and the difference is added to the initial-state shift. So a cell's drawn atoms of one element have the same mean shift in every method, and the methods' agreement on the metals is partly by construction. The crystals were relaxed in r²SCAN in VASP, and then run likewise. In, Ga and Zn count as bonded to O within 2.65, 2.35 and 2.5 Å, and to H within 2.45, 2.2 and 2.25, and H to O within 1.3.", "film's_making": "The film is modelled by 7 cubic, periodic and stoichiometric cells of 153 atoms, with no surface and no hydrogen of their own. A learned potential cooled each from a melt, at 30 K/ps from 1,900 to 700 K, at no pressure. Most compositions were cooled more slowly, but those like this one then tend to crystallise. 3 more of this film's cells were dropped for beginning to crystallise. r²SCAN relaxed the cells to zero pressure, though a cube keeps a shear stress of about 1 GPa, and aged them: it put a vacancy (neutral, and +2) or a proton at each O, or a hydride beside each metal atom, relaxed, undid that and relaxed again, and kept any form that was over 0.04 eV lower with no O–O or metal–metal bond. A wider search can still find lower ones. A sputtered or ALD film isn't made so, and its structure may differ.", "known_errors": "An initial-state shift can have the wrong sign beside a defect: in our first 450 or so defects, r²SCAN's hole added 0.4 to 1.0 eV at a hydroxyl, and took 0.3 to 1.0 eV from a metal with trapped electrons, 0.2 ± 0.1 from a hydride's metal and 0.1 ± 0.2 from an O beside a vacancy. Beside a charged defect that was alone, with no free carriers, the shifts would be roughly 0.2 eV higher for each positive charge and lower for each negative one, which can be 100% of them, and that isn't added. The few drawn atoms leave the zero of the shifts with a hole unsure by about 0.04 eV, or 8% of a shift of 0.5 eV. In five defects' cells, a cutoff of 600 eV or four k-points moved r²SCAN's shifts by at most 0.01 eV, or 2% of their mean size. Between gases, such shifts were within about 5% of those of PySCF with all electrons, though each metal had only two or three gases. No larger cell was tried, and no second code has repeated a film.", "lab_check": "Against hydroxyls' measured O 1s shifts in eight crystalline hydroxides and oxyhydroxides, r²SCAN's were 14% (0.16 eV) off on average, mostly too small, which passes our bar of 25%. LAK's and HSE06's were 12% off. In amorphous InGaZnO₄, ZnGa₂O₄ and ZnAl₂O₄, seven separations of O 1s from a metal's line, less the same in that metal's own oxide, were 92% (0.23 eV) off in r²SCAN, which misses that bar, though the sources themselves scatter by 0.1 to 0.3 eV. The shifts of metal–metal bonds in GaSe and InSe had the right sign and were 33% too small, but are too few for a test. No shift at a vacancy or a hydride was checked.", "series": "XPS shifts: perfect cells of amorphous In–Zn oxide (In:Zn = 1:3)", "cell": {"name": "cell 6", "atoms": "In18 Zn54 O81", "side_Å": 12.46, "film's_density_g/cm³": 6.03}, "atoms": [{"line": "In 3d of atom 8", "neighbours": "O at 2.13, 2.15, 2.17, 2.19, 2.20 and 2.27 Å; nearest metal Zn at 3.03 Å", "initial-state_shift_in_r²SCAN_eV": -0.29, "shift_with_the_hole_eV": {"r²SCAN": -0.28, "LAK": -0.28, "HSE06": -0.28}}, {"line": "In 3d of atom 10", "neighbours": "O at 2.05, 2.12, 2.14, 2.18 and 2.24 Å; nearest metal Zn at 2.93 Å", "initial-state_shift_in_r²SCAN_eV": -0.02, "shift_with_the_hole_eV": {"r²SCAN": -0.03, "LAK": -0.04, "HSE06": -0.03}}, {"line": "Zn 2p of atom 57", "neighbours": "O at 1.96, 1.96, 1.97 and 2.04 Å; nearest metal Zn at 3.00 Å", "initial-state_shift_in_r²SCAN_eV": -0.23, "shift_with_the_hole_eV": {"r²SCAN": -0.21, "LAK": -0.22, "HSE06": -0.19}}, {"line": "Zn 2p of atom 62", "neighbours": "O at 1.97, 1.99, 2.00 and 2.00 Å; nearest metal Zn at 2.75 Å", "initial-state_shift_in_r²SCAN_eV": -0.27, "shift_with_the_hole_eV": {"r²SCAN": -0.29, "LAK": -0.28, "HSE06": -0.31}}, {"line": "O 1s of atom 78", "neighbours_(and_how_many_O_each_metal_has)": "Zn at 1.98 Å (4 O), Zn at 2.02 Å (4 O), In at 2.17 Å (5 O), In at 2.37 Å (6 O)", "initial-state_shift_in_r²SCAN_eV": 0.44, "shift_with_the_hole_eV": {"r²SCAN": 0.31, "LAK": 0.33, "HSE06": 0.33}}, {"line": "O 1s of atom 96", "neighbours_(and_how_many_O_each_metal_has)": "Zn at 2.01 Å (4 O), Zn at 2.01 Å (5 O), In at 2.09 Å (5 O), Zn at 2.10 Å (4 O)", "initial-state_shift_in_r²SCAN_eV": 0.12, "shift_with_the_hole_eV": {"r²SCAN": 0.07, "LAK": 0.06, "HSE06": 0.07}}, {"line": "O 1s of atom 107", "neighbours_(and_how_many_O_each_metal_has)": "Zn at 1.95 Å (4 O), Zn at 2.14 Å (5 O), In at 2.24 Å (5 O), In at 2.27 Å (6 O)", "initial-state_shift_in_r²SCAN_eV": 0.15, "shift_with_the_hole_eV": {"r²SCAN": -0.02, "LAK": -0.01, "HSE06": -0.01}}, {"line": "O 1s of atom 118", "neighbours_(and_how_many_O_each_metal_has)": "Zn at 1.89 Å (4 O), Zn at 1.93 Å (4 O), Zn at 2.09 Å (4 O), In at 2.11 Å (5 O)", "initial-state_shift_in_r²SCAN_eV": -0.15, "shift_with_the_hole_eV": {"r²SCAN": -0.01, "LAK": -0.03, "HSE06": 0.0}}, {"line": "O 1s of atom 119", "neighbours_(and_how_many_O_each_metal_has)": "Zn at 1.93 Å (4 O), Zn at 1.97 Å (4 O), In at 2.15 Å (5 O), In at 2.24 Å (6 O)", "initial-state_shift_in_r²SCAN_eV": 0.53, "shift_with_the_hole_eV": {"r²SCAN": 0.59, "LAK": 0.61, "HSE06": 0.6}}, {"line": "O 1s of atom 122", "neighbours_(and_how_many_O_each_metal_has)": "Zn at 1.88 Å (4 O), Zn at 1.94 Å (4 O), Zn at 1.97 Å (4 O), Zn at 1.99 Å (4 O)", "initial-state_shift_in_r²SCAN_eV": 0.2, "shift_with_the_hole_eV": {"r²SCAN": 0.39, "LAK": 0.35, "HSE06": 0.38}}, {"line": "O 1s of atom 143", "neighbours_(and_how_many_O_each_metal_has)": "Zn at 2.02 Å (4 O), Zn at 2.03 Å (4 O), In at 2.20 Å (5 O), In at 2.24 Å (6 O)", "initial-state_shift_in_r²SCAN_eV": -0.04, "shift_with_the_hole_eV": {"r²SCAN": -0.14, "LAK": -0.13, "HSE06": -0.15}}, {"line": "O 1s of atom 147", "neighbours_(and_how_many_O_each_metal_has)": "Zn at 1.91 Å (4 O), Zn at 1.92 Å (4 O), In at 2.09 Å (6 O)", "initial-state_shift_in_r²SCAN_eV": -0.3, "shift_with_the_hole_eV": {"r²SCAN": -0.24, "LAK": -0.22, "HSE06": -0.27}}], "initial-state_shifts_of_all_its_atoms_in_r²SCAN_eV": {"In": {"atoms": 18, "standard_deviation": 0.15, "least": -0.37, "most": 0.21, "mean_by_neighbours,_where_three_or_more_have_them": {"the 9 with 5 O": 0.05, "the 8 with 6 O": -0.06}}, "Zn": {"atoms": 54, "standard_deviation": 0.3, "least": -0.53, "most": 0.94, "mean_by_neighbours,_where_three_or_more_have_them": {"the 49 with 4 O": -0.04, "the 3 with 5 O": 0.06}}, "O": {"atoms": 81, "standard_deviation": 0.3, "least": -0.73, "most": 0.81, "mean_by_neighbours,_where_three_or_more_have_them": {"the 13 with In2Zn2": 0.04, "the 7 with In3Zn": 0.03, "the 5 with InZn2": -0.37, "the 33 with InZn3": 0.11, "the 3 with Zn3": -0.57, "the 16 with Zn4": -0.06}}}, "mean_binding_energy_of_O_1s_less_a_metal_line's,_less_the_same_in_its_crystalline_oxide_eV": {"In 3d, against In₂O₃": {"r²SCAN": -0.1, "LAK": -0.12, "HSE06": -0.14}, "Zn 2p, against ZnO": {"r²SCAN": -0.47, "LAK": -0.46, "HSE06": -0.43}}, "mean_seconds_for_one_hole_on_16_vCPUs,_with_the_last_two_starting_from_r²SCAN's_orbitals": {"the start in PBEsol": 199, "r²SCAN": 344, "LAK": 494, "HSE06": 1906}, "run_times": ["r²SCAN ground state, with core levels and field gradients, in VASP (153 atoms): 536 s on 16 vCPUs (Intel Xeon).", "single points with a core hole in r²SCAN, then LAK, then HSE06, in VASP, 12 runs (153 atoms): 2,131 to 3,662 s each on 16 vCPUs (AMD EPYC, Intel Xeon).", "LAK ground state, with core levels and field gradients, in VASP (153 atoms): 790 s on 16 vCPUs (AMD EPYC).", "HSE06 ground state, with core levels and field gradients, in VASP (153 atoms): 2,139 s on 16 vCPUs (AMD EPYC)."]}